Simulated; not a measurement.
{"series": "Ti adatoms on faces of Ir", "what_changes": "the face", "about": "These values are gathered from the members' own records, and the series may have further members that aren't given here. A pair of members is compared in the methods that have both. The methods disagree on it if two put it in opposite orders, each by more than any stated margin, and it's otherwise too close to tell if one is within that margin. Signs are counted likewise. A percentage is null where the mean size is within the margin. Agreement between methods doesn't show that they're right.", "quantities": [{"quantity": "barrier for hopping, in the easiest direction, in eV", "methods_and_checks": ["Plane-wave PAW in the DFT code. Sites and paths were searched on a learned potential that was corrected to each member's first method, and were converged in every semilocal one, while any hybrid's values are single points. A barrier for hopping is the highest saddle on the lowest route that was found from the adatom's lowest site to a copy of it, less that site's energy. On flat faces, mostly of metals, r²SCAN+rVV10's barriers have a median error of 26% against 87 measurements, which misses our mark of 20%."], "members": [{"member": "Ir(100)", "r²SCAN+rVV10": 1.021, "PBEsol": 1.007, "RPBE": 0.928}, {"member": "Ir(110)", "note": "Its own record lists a doubt.", "PBEsol": 0.403, "r²SCAN+rVV10": 0.425, "RPBE": 0.382}, {"member": "Ir(111)", "r²SCAN+rVV10": 0.431, "PBEsol": 0.425, "RPBE": 0.397}], "agreement": {"margin": 0.02, "all methods": {"on_each_member's_sign": {"agree": 3, "disagree": 0}, "on_each_pair's_order": {"agree": 2, "disagree": 0, "too_close_to_tell": 1}}, "PBEsol against r²SCAN+rVV10": {"on_each_member's_sign": {"agree": 3, "disagree": 0}, "on_each_pair's_order": {"agree": 2, "disagree": 0, "too_close_to_tell": 1}, "mean_difference": -0.014, "mean_absolute_difference_as_percent_of_the_mean_size": 2.2, "mean_absolute_difference_in_changes_between_members_as_percent_of_their_mean_size": 2.7}, "RPBE against r²SCAN+rVV10": {"on_each_member's_sign": {"agree": 3, "disagree": 0}, "on_each_pair's_order": {"agree": 2, "disagree": 0, "too_close_to_tell": 1}, "mean_difference": -0.0567, "mean_absolute_difference_as_percent_of_the_mean_size": 9.1, "mean_absolute_difference_in_changes_between_members_as_percent_of_their_mean_size": 9.9}}}, {"quantity": "barrier for exchange with a surface atom, in eV", "methods_and_checks": ["Plane-wave PAW in the DFT code. Sites and paths were searched on a learned potential that was corrected to each member's first method, and were converged in every semilocal one, while any hybrid's values are single points. In an exchange the adatom takes a surface atom's place, and that atom becomes the adatom. On flat faces, mostly of metals, r²SCAN+rVV10's barriers have a median error of 26% against 87 measurements, which misses our mark of 20%."], "members": [{"member": "Ir(100)", "r²SCAN+rVV10": 1.602, "PBEsol": 1.725, "RPBE": 1.385}, {"member": "Ir(110)", "note": "Its own record lists a doubt.", "PBEsol": 0.898, "r²SCAN+rVV10": 0.842, "RPBE": 0.769}], "agreement": {"margin": 0.02, "all methods": {"on_each_member's_sign": {"agree": 2, "disagree": 0}, "on_each_pair's_order": {"agree": 1, "disagree": 0}}, "PBEsol against r²SCAN+rVV10": {"on_each_member's_sign": {"agree": 2, "disagree": 0}, "on_each_pair's_order": {"agree": 1, "disagree": 0}, "mean_difference": 0.0895, "mean_absolute_difference_as_percent_of_the_mean_size": 7.3, "mean_absolute_difference_in_changes_between_members_as_percent_of_their_mean_size": 8.8}, "RPBE against r²SCAN+rVV10": {"on_each_member's_sign": {"agree": 2, "disagree": 0}, "on_each_pair's_order": {"agree": 1, "disagree": 0}, "mean_difference": -0.145, "mean_absolute_difference_as_percent_of_the_mean_size": 11.9, "mean_absolute_difference_in_changes_between_members_as_percent_of_their_mean_size": 18.9}}}, {"quantity": "adsorption energy, in eV", "methods_and_checks": ["Plane-wave PAW in the DFT code. Sites and paths were searched on a learned potential that was corrected to each member's first method, and were converged in every semilocal one, while any hybrid's values are single points. An adsorption energy is from the clean slab and the free atom, and is negative where the atom binds. Against 26 measured adsorption energies of metal atoms, nearly all on metals, r²SCAN+rVV10's median error is 26% (0.53 eV; always guessing the measured median gives 15%), and it binds too strongly in 21. That misses our mark of 10%."], "members": [{"member": "Ir(100)", "r²SCAN+rVV10": -7.28, "PBEsol": -7.986, "RPBE": -6.821}, {"member": "Ir(110)", "note": "Its own record lists a doubt.", "PBEsol": -7.871, "r²SCAN+rVV10": -7.069, "RPBE": -6.658}, {"member": "Ir(111)", "r²SCAN+rVV10": -6.432, "PBEsol": -7.184, "RPBE": -6.093}], "agreement": {"margin": 0.02, "all methods": {"on_each_member's_sign": {"agree": 3, "disagree": 0}, "on_each_pair's_order": {"agree": 3, "disagree": 0}}, "PBEsol against r²SCAN+rVV10": {"on_each_member's_sign": {"agree": 3, "disagree": 0}, "on_each_pair's_order": {"agree": 3, "disagree": 0}, "mean_difference": -0.753, "mean_absolute_difference_as_percent_of_the_mean_size": 10.9, "mean_absolute_difference_in_changes_between_members_as_percent_of_their_mean_size": 11.3}, "RPBE against r²SCAN+rVV10": {"on_each_member's_sign": {"agree": 3, "disagree": 0}, "on_each_pair's_order": {"agree": 3, "disagree": 0}, "mean_difference": 0.403, "mean_absolute_difference_as_percent_of_the_mean_size": 5.8, "mean_absolute_difference_in_changes_between_members_as_percent_of_their_mean_size": 14.2}}}]}